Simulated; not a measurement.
{"pair": "O–Si", "atomic_numbers": [8, 14], "series": ["Short-range repulsion between O and another atom", "Short-range repulsion between Si and another atom"], "about": "The energy of two neutral atoms as they're pushed together, over that of the separate atoms in the same method. It sets how an ion scatters and slows in plasma etching, sputtering and implantation. Each value is that of the lowest electronic state found with the nuclei at rest. A real collision can be too fast to stay in that state, and can eject electrons, and in a solid the neighbours change the last few eV.", "method": "All-electron calculations in PySCF, spin-unrestricted, with scalar relativity (spin-free X2C), Gaussian nuclei, density fitting and no spin–orbit coupling. The basis is Dyall's uncontracted all-electron triple-zeta one, to which we added even-tempered diffuse functions, and d and f functions in its gaps. It has no counterpoise correction. Of the functionals, r²SCAN is the main one, and only ωB97M-V has a term for dispersion.", "search": "At each distance r²SCAN searched the spins and the numbers of filled σ, π, δ and φ orbitals, in the like double-zeta basis, with real orbitals and the symmetry C2v. It moved one electron at a time, tried the neighbouring distances' configurations and orbitals, and tried opposite spins on the two atoms. The other methods ranked up to twelve of its configurations within 2 eV of its lowest, in that basis. Its own lowest few and each of theirs were then run in the triple-zeta basis, where each method gives its lowest. They all start from r²SCAN's orbitals, so they can miss a state that it puts higher or lacks, as where Hartree–Fock would part the two spins further, or slide into another of the same symmetry. No solution's stability was tested, so one may be a saddle point, and too high. For each free atom, up to eight within 2 eV were run in every method. A d-block atom was also run from every high-spin filling of its s and d orbitals, and of their hybrids. Under about 100 eV, Hartree–Fock then made a like search of its own for the pair, and gives the lower of its two results. MP2 and CCSD(T) weren't run on that search's states.", "correlated_methods": "CCSD(T) is unrestricted MP2 in the triple-zeta basis, plus the difference between CCSD(T) and MP2 in the double-zeta one, without its highest empty orbitals. For the pair it's the lowest over the configurations that are lowest in r²SCAN, ωB97M-V or MP2. A run with an amplitude over 0.6 has broken down, and isn't counted, for the pair or for an atom. CCSD(T) also needs the same Hartree–Fock determinant in both bases. So under 100 eV it isn't given where a jump in the difference between their MP2 correlation energies suggests otherwise, as at about 0.2% of points. MP2 and CCSD(T) correlate all 22 electrons.", "formulas": "ZBL, Kr–C and Molière aren't calculations of this pair. They're the general screened Coulomb formulas that simulators of sputtering and implantation use, with the last two on Firsov's screening length, as in SDTrimSP's manual (Mutzke et al., report IPP 2019-02).", "numerical_checks": "A sample of 89 pairs was searched again, about twice as widely. Atoms with open d shells are the hardest to search, and there is one such atom in 39 of those pairs, and two in 14. Of the sample's 1845 distances, the second search was over 0.05 eV lower at 5 (at worst by 0.08 eV, for Mg–La at 2.2 Å, or 4% of its energy of 2.11 eV), and the first at 4 (at worst by 0.12 eV, for Br–Zr at 2 Å, or 7.1% of its energy of -1.67 eV). At 24 test geometries of 12 pairs, a much finer grid, exact integrals on the same density, and dropping fewer nearly dependent functions each moved r²SCAN's repulsion by at most 0.004 eV, and at most 0.7%.", "lab_check": "This sort of pair hasn't been checked against measurements, which we have only for pairs of noble gases. Pairs of noble gases missed our check against 26 curves of 14 pairs, which were fitted to the scattering of fast beams between 1954 and 1974, and mostly come from one review (Leonas, Sov. Phys. Usp. 15, 266 (1973)). At the middles of those curves, from 0.4 to 78 eV, r²SCAN's closest approach is off by a mean 5.4% (the mark was 5%, the signed mean is +3.7% and the worst 13%), CCSD(T)'s by 5.4% and the ZBL formula's by 9.7%. In its changes between pairs, of a mean 0.61 Å, r²SCAN is off by 21% (the mark was a third), with the right sign in 219 of the 222 over 0.1 Å.", "free_atoms_in_r²SCAN": {"O": {"spin": 2, "highest_filled_level_eV": -7.9}, "Si": {"spin": 2, "highest_filled_level_eV": -4.9}}, "energies_eV": [{"distance_Å": 0.1, "r²SCAN": 8485.2, "LDA": 8476.8, "PBE0": 8484.9, "ωB97M-V": 8487.4, "Hartree–Fock": 8492.0, "MP2": 8486.1, "CCSD(T)": 8486.9, "ZBL": 8139.2, "Kr–C": 8530.3, "Molière": 8138.9}, {"distance_Å": 0.125, "r²SCAN": 5959.7, "LDA": 5950.9, "PBE0": 5959.2, "ωB97M-V": 5961.2, "Hartree–Fock": 5967.1, "MP2": 5960.3, "CCSD(T)": 5961.4, "ZBL": 5685.6, "Kr–C": 5986.1, "Molière": 5723.1}, {"distance_Å": 0.15, "r²SCAN": 4408.5, "LDA": 4399.7, "PBE0": 4408.0, "ωB97M-V": 4409.8, "Hartree–Fock": 4416.7, "MP2": 4409.3, "CCSD(T)": 4410.3, "ZBL": 4167.7, "Kr–C": 4412.2, "Molière": 4224.4}, {"distance_Å": 0.2, "r²SCAN": 2663.9, "LDA": 2655.8, "PBE0": 2663.7, "ωB97M-V": 2665.3, "Hartree–Fock": 2672.2, "MP2": 2665.8, "CCSD(T)": 2666.6, "ZBL": 2457.8, "Kr–C": 2640.8, "Molière": 2536.4}, {"distance_Å": 0.25, "r²SCAN": 1720.4, "LDA": 1713.6, "PBE0": 1720.3, "ωB97M-V": 1721.7, "Hartree–Fock": 1727.7, "MP2": 1722.1, "CCSD(T)": 1722.8, "ZBL": 1570.9, "Kr–C": 1719.8, "Molière": 1663.1}, {"distance_Å": 0.3, "r²SCAN": 1147.6, "LDA": 1141.7, "PBE0": 1147.3, "ωB97M-V": 1148.5, "Hartree–Fock": 1153.2, "MP2": 1148.5, "CCSD(T)": 1149.1, "ZBL": 1059.0, "Kr–C": 1183.4, "Molière": 1158.7}, {"distance_Å": 0.35, "r²SCAN": 786.4, "LDA": 781.3, "PBE0": 786.1, "ωB97M-V": 787.1, "Hartree–Fock": 790.8, "MP2": 786.8, "CCSD(T)": 787.4, "ZBL": 742.2, "Kr–C": 846.3, "Molière": 843.9}, {"distance_Å": 0.4, "r²SCAN": 553.8, "LDA": 549.2, "PBE0": 553.5, "ωB97M-V": 554.3, "Hartree–Fock": 557.4, "MP2": 554.0, "CCSD(T)": 554.4, "ZBL": 536.1, "Kr–C": 622.9, "Molière": 635.6}, {"distance_Å": 0.45, "r²SCAN": 400.7, "LDA": 396.6, "PBE0": 400.4, "ωB97M-V": 401.2, "Hartree–Fock": 403.9, "MP2": 400.9, "CCSD(T)": 401.3, "ZBL": 396.9, "Kr–C": 468.8, "Molière": 491.1}, {"distance_Å": 0.5, "r²SCAN": 297.9, "LDA": 294.0, "PBE0": 297.6, "ωB97M-V": 298.3, "Hartree–Fock": 300.8, "MP2": 298.0, "CCSD(T)": 298.4, "ZBL": 299.8, "Kr–C": 359.2, "Molière": 387.1}, {"distance_Å": 0.6, "r²SCAN": 177.4, "LDA": 174.1, "PBE0": 177.1, "ωB97M-V": 177.7, "Hartree–Fock": 180.0, "MP2": 177.6, "CCSD(T)": 177.9, "ZBL": 179.6, "Kr–C": 220.3, "Molière": 251.2}, {"distance_Å": 0.7, "r²SCAN": 113.6, "LDA": 110.9, "PBE0": 113.5, "ωB97M-V": 113.9, "Hartree–Fock": 116.4, "MP2": 114.0, "CCSD(T)": 114.3, "ZBL": 113.1, "Kr–C": 141.3, "Molière": 169.7}, {"distance_Å": 0.8, "r²SCAN": 69.47, "LDA": 66.72, "PBE0": 69.28, "ωB97M-V": 69.13, "Hartree–Fock": 72.33, "MP2": 68.93, "CCSD(T)": 69.43, "ZBL": 74.02, "Kr–C": 93.88, "Molière": 117.8}, {"distance_Å": 0.9, "r²SCAN": 36.15, "LDA": 33.88, "PBE0": 36.03, "ωB97M-V": 35.79, "Hartree–Fock": 38.95, "MP2": 35.59, "CCSD(T)": 36.07, "ZBL": 49.87, "Kr–C": 64.19, "Molière": 83.37}, {"distance_Å": 1.0, "r²SCAN": 15.74, "LDA": 13.78, "PBE0": 15.72, "ωB97M-V": 15.41, "Hartree–Fock": 18.4, "MP2": 15.23, "CCSD(T)": 15.7, "ZBL": 34.4, "Kr–C": 44.91, "Molière": 59.83}, {"distance_Å": 1.1, "r²SCAN": 3.886, "LDA": 2.111, "PBE0": 3.935, "ωB97M-V": 3.573, "Hartree–Fock": 6.553, "MP2": 3.404, "CCSD(T)": 3.873, "ZBL": 24.18, "Kr–C": 32.03, "Molière": 43.41}, {"distance_Å": 1.2, "r²SCAN": -2.72, "LDA": -4.38, "PBE0": -2.62, "ωB97M-V": -3.014, "Hartree–Fock": 0.043, "MP2": -3.187, "CCSD(T)": -2.712, "ZBL": 17.27, "Kr–C": 23.2, "Molière": 31.77}, {"distance_Å": 1.3, "r²SCAN": -6.161, "LDA": -7.757, "PBE0": -6.019, "ωB97M-V": -6.433, "Hartree–Fock": -3.244, "MP2": -6.63, "CCSD(T)": -6.139, "ZBL": 12.52, "Kr–C": 17.02, "Molière": 23.42}], "closest_approach": {"about": "The turning point of a head-on collision with that energy in the centre-of-mass frame, by interpolating each method's energies.", "values": [{"energy_eV": 1, "distance_Å": {"r²SCAN": 1.136, "LDA": 1.113, "PBE0": 1.137, "ωB97M-V": 1.132, "Hartree–Fock": 1.18, "MP2": 1.13, "CCSD(T)": 1.136, "ZBL": 2.237, "Kr–C": 2.346, "Molière": 2.426}, "formulas'_errors_in_%_of_r²SCAN's_distance": {"ZBL": 96.9, "Kr–C": 106.4, "Molière": 113.5}, "of_the_methods_but_Hartree–Fock": {"spread_in_%_of_r²SCAN's_distance": 2.1, "against_ZBL": "all stop the atoms closer together"}}, {"energy_eV": 3, "distance_Å": {"r²SCAN": 1.11, "LDA": 1.09, "PBE0": 1.111, "ωB97M-V": 1.107, "Hartree–Fock": 1.147, "MP2": 1.105, "CCSD(T)": 1.11, "ZBL": 1.794, "Kr–C": 1.919, "Molière": 2.019}, "formulas'_errors_in_%_of_r²SCAN's_distance": {"ZBL": 61.6, "Kr–C": 72.8, "Molière": 81.8}, "of_the_methods_but_Hartree–Fock": {"spread_in_%_of_r²SCAN's_distance": 1.9, "against_ZBL": "all stop the atoms closer together"}}, {"energy_eV": 10, "distance_Å": {"r²SCAN": 1.041, "LDA": 1.027, "PBE0": 1.042, "ωB97M-V": 1.039, "Hartree–Fock": 1.064, "MP2": 1.037, "CCSD(T)": 1.041, "ZBL": 1.372, "Kr–C": 1.48, "Molière": 1.589}, "formulas'_errors_in_%_of_r²SCAN's_distance": {"ZBL": 31.7, "Kr–C": 42.1, "Molière": 52.6}, "of_the_methods_but_Hartree–Fock": {"spread_in_%_of_r²SCAN's_distance": 1.4, "against_ZBL": "all stop the atoms closer together"}}, {"energy_eV": 30, "distance_Å": {"r²SCAN": 0.925, "LDA": 0.916, "PBE0": 0.925, "ωB97M-V": 0.924, "Hartree–Fock": 0.937, "MP2": 0.923, "CCSD(T)": 0.925, "ZBL": 1.038, "Kr–C": 1.12, "Molière": 1.219}, "formulas'_errors_in_%_of_r²SCAN's_distance": {"ZBL": 12.2, "Kr–C": 21.1, "Molière": 31.7}, "of_the_methods_but_Hartree–Fock": {"spread_in_%_of_r²SCAN's_distance": 1.0, "against_ZBL": "all stop the atoms closer together"}}, {"energy_eV": 100, "distance_Å": {"r²SCAN": 0.727, "LDA": 0.722, "PBE0": 0.727, "ωB97M-V": 0.728, "Hartree–Fock": 0.734, "MP2": 0.728, "CCSD(T)": 0.728, "ZBL": 0.728, "Kr–C": 0.784, "Molière": 0.847}, "formulas'_errors_in_%_of_r²SCAN's_distance": {"ZBL": 0.1, "Kr–C": 7.8, "Molière": 16.4}, "of_the_methods_but_Hartree–Fock": {"spread_in_%_of_r²SCAN's_distance": 0.9, "against_ZBL": "they disagree on the sign"}}, {"energy_eV": 300, "distance_Å": {"r²SCAN": 0.4988, "LDA": 0.4965, "PBE0": 0.4986, "ωB97M-V": 0.499, "Hartree–Fock": 0.5, "MP2": 0.4988, "CCSD(T)": 0.4991, "ZBL": 0.4999, "Kr–C": 0.536, "Molière": 0.558}, "formulas'_errors_in_%_of_r²SCAN's_distance": {"ZBL": 0.2, "Kr–C": 7.4, "Molière": 11.8}, "of_the_methods_but_Hartree–Fock": {"spread_in_%_of_r²SCAN's_distance": 0.5, "against_ZBL": "all stop the atoms closer together"}}, {"energy_eV": 1000, "distance_Å": {"r²SCAN": 0.3178, "LDA": 0.3171, "PBE0": 0.3178, "ωB97M-V": 0.3179, "Hartree–Fock": 0.3185, "MP2": 0.3179, "CCSD(T)": 0.318, "ZBL": 0.3077, "Kr–C": 0.3245, "Molière": 0.3225}, "formulas'_errors_in_%_of_r²SCAN's_distance": {"ZBL": -3.2, "Kr–C": 2.1, "Molière": 1.5}, "of_the_methods_but_Hartree–Fock": {"spread_in_%_of_r²SCAN's_distance": 0.3, "against_ZBL": "all stop the atoms farther apart"}}, {"energy_eV": 3000, "distance_Å": {"r²SCAN": 0.1874, "LDA": 0.1871, "PBE0": 0.1874, "ωB97M-V": 0.1874, "Hartree–Fock": 0.1877, "MP2": 0.1874, "CCSD(T)": 0.1875, "ZBL": 0.18, "Kr–C": 0.1866, "Molière": 0.1824}, "formulas'_errors_in_%_of_r²SCAN's_distance": {"ZBL": -3.9, "Kr–C": -0.4, "Molière": -2.7}, "of_the_methods_but_Hartree–Fock": {"spread_in_%_of_r²SCAN's_distance": 0.2, "against_ZBL": "all stop the atoms farther apart"}}]}, "momentum_transfer_cross_section": {"about": "The classical scattering integral of 1 − cos θ over the impact area, at that energy in the centre-of-mass frame, by our own quadrature. A calculated curve counts only where it's positive, so the pair's attraction is left out. The nuclear stopping is the energy that the moving atom loses to one at rest, integrated over the impact area, and so is that area times half its loss in a head-on collision. It's for the elements' mean masses, and leaves out electronic stopping.", "values": [{"energy_eV": 100, "area_Å²": {"r²SCAN": 2.03, "LDA": 2.0, "PBE0": 2.03, "ωB97M-V": 2.03, "Hartree–Fock": 2.06, "MP2": 2.02, "CCSD(T)": 2.03, "ZBL": 2.11, "Kr–C": 2.45, "Molière": 2.9}, "formulas'_errors_in_%_of_r²SCAN's_area": {"ZBL": 3.9, "Kr–C": 20.8, "Molière": 42.9}, "nuclear_stopping": {"O on Si": {"energy_in_the_laboratory_eV": 157, "eV_Å²": {"r²SCAN": 147.0, "ZBL": 153.0}}, "Si on O": {"energy_in_the_laboratory_eV": 276, "eV_Å²": {"r²SCAN": 259.0, "ZBL": 269.0}}}}, {"energy_eV": 300, "area_Å²": {"r²SCAN": 1.06, "LDA": 1.05, "PBE0": 1.06, "ωB97M-V": 1.06, "Hartree–Fock": 1.07, "MP2": 1.06, "CCSD(T)": 1.07, "ZBL": 1.04, "Kr–C": 1.2, "Molière": 1.36}, "formulas'_errors_in_%_of_r²SCAN's_area": {"ZBL": -2.0, "Kr–C": 13.2, "Molière": 27.9}, "nuclear_stopping": {"O on Si": {"energy_in_the_laboratory_eV": 471, "eV_Å²": {"r²SCAN": 232.0, "ZBL": 227.0}}, "Si on O": {"energy_in_the_laboratory_eV": 827, "eV_Å²": {"r²SCAN": 406.0, "ZBL": 398.0}}}}, {"energy_eV": 1000, "area_Å²": {"r²SCAN": 0.442, "LDA": 0.439, "PBE0": 0.442, "ωB97M-V": 0.443, "Hartree–Fock": 0.444, "MP2": 0.442, "CCSD(T)": 0.443, "ZBL": 0.424, "Kr–C": 0.479, "Molière": 0.495}, "formulas'_errors_in_%_of_r²SCAN's_area": {"ZBL": -4.1, "Kr–C": 8.4, "Molière": 11.9}, "nuclear_stopping": {"O on Si": {"energy_in_the_laboratory_eV": 1570, "eV_Å²": {"r²SCAN": 321.0, "ZBL": 308.0}}, "Si on O": {"energy_in_the_laboratory_eV": 2755, "eV_Å²": {"r²SCAN": 563.0, "ZBL": 540.0}}}}, {"energy_eV": 3000, "area_Å²": {"r²SCAN": 0.174, "LDA": 0.173, "PBE0": 0.174, "ωB97M-V": 0.174, "Hartree–Fock": 0.175, "MP2": 0.174, "CCSD(T)": 0.174, "ZBL": 0.16, "Kr–C": 0.176, "Molière": 0.171}, "formulas'_errors_in_%_of_r²SCAN's_area": {"ZBL": -7.9, "Kr–C": 0.9, "Molière": -1.7}, "nuclear_stopping": {"O on Si": {"energy_in_the_laboratory_eV": 4709, "eV_Å²": {"r²SCAN": 379.0, "ZBL": 349.0}}, "Si on O": {"energy_in_the_laboratory_eV": 8266, "eV_Å²": {"r²SCAN": 665.0, "ZBL": 613.0}}}}]}, "electronic_states": {"about": "In r²SCAN. The screening is the energy as a share of the bare nuclei's repulsion. The spin is the excess of electrons with one spin over those with the other, or 2S. Where S² is well over S(S + 1), the determinant mixes several spin states, and its spin needn't be the true ground state's. Other methods' spins are given where their lowest configuration's differs. A dipole is positive if the second atom's end is. The next configuration's energy is over the lowest's, and is given only where one that was run lies within 1 eV. It has to differ in its numbers of σ, π, δ or φ electrons, or of doubly filled orbitals.", "values": [{"distance_Å": 0.1, "screening": 0.526, "electrons": "12 σ, 10 π", "spin": 4, "S²": 6.0, "highest_filled_level_eV": -2.6, "dipole_D": 3.92, "spin_in_other_methods": {"LDA": 2}, "next_configuration_eV": 0.03, "starts_tried": 17}, {"distance_Å": 0.125, "screening": 0.462, "electrons": "12 σ, 10 π", "spin": 2, "S²": 2.0, "highest_filled_level_eV": -1.34, "dipole_D": -1.04, "next_configuration_eV": 0.88, "starts_tried": 12}, {"distance_Å": 0.15, "screening": 0.41, "electrons": "12 σ, 10 π", "spin": 2, "S²": 2.0, "highest_filled_level_eV": -2.1, "dipole_D": -1.77, "starts_tried": 11}, {"distance_Å": 0.2, "screening": 0.33, "electrons": "12 σ, 10 π", "spin": 2, "S²": 2.01, "highest_filled_level_eV": -4.77, "dipole_D": -2.14, "starts_tried": 8}, {"distance_Å": 0.25, "screening": 0.267, "electrons": "12 σ, 10 π", "spin": 2, "S²": 2.01, "highest_filled_level_eV": -6.32, "dipole_D": -2.38, "starts_tried": 8}, {"distance_Å": 0.3, "screening": 0.213, "electrons": "12 σ, 10 π", "spin": 2, "S²": 2.01, "highest_filled_level_eV": -6.01, "dipole_D": -3.03, "starts_tried": 8}, {"distance_Å": 0.35, "screening": 0.171, "electrons": "12 σ, 10 π", "spin": 2, "S²": 2.01, "highest_filled_level_eV": -5.48, "dipole_D": -3.57, "starts_tried": 8}, {"distance_Å": 0.4, "screening": 0.137, "electrons": "12 σ, 10 π", "spin": 2, "S²": 2.01, "highest_filled_level_eV": -5.07, "dipole_D": -3.8, "starts_tried": 8}, {"distance_Å": 0.45, "screening": 0.112, "electrons": "12 σ, 10 π", "spin": 2, "S²": 2.01, "highest_filled_level_eV": -4.75, "dipole_D": -3.86, "starts_tried": 10}, {"distance_Å": 0.5, "screening": 0.0924, "electrons": "12 σ, 10 π", "spin": 2, "S²": 2.01, "highest_filled_level_eV": -4.48, "dipole_D": -3.84, "starts_tried": 10}, {"distance_Å": 0.6, "screening": 0.066, "electrons": "12 σ, 10 π", "spin": 2, "S²": 2.01, "highest_filled_level_eV": -4.05, "dipole_D": -3.76, "starts_tried": 11}, {"distance_Å": 0.7, "screening": 0.0493, "electrons": "12 σ, 10 π", "spin": 2, "S²": 2.02, "highest_filled_level_eV": -3.74, "dipole_D": -3.43, "starts_tried": 11}, {"distance_Å": 0.8, "screening": 0.0345, "electrons": "14 σ, 8 π", "spin": 0, "S²": 0.0, "highest_filled_level_eV": -2.95, "dipole_D": 1.1, "spin_in_other_methods": {"Hartree–Fock": 2}, "next_configuration_eV": 0.2, "starts_tried": 9}, {"distance_Å": 0.9, "screening": 0.0202, "electrons": "14 σ, 8 π", "spin": 0, "S²": 0.0, "highest_filled_level_eV": -5.1, "dipole_D": 1.35, "starts_tried": 7}, {"distance_Å": 1.0, "screening": 0.00976, "electrons": "14 σ, 8 π", "spin": 0, "S²": 0.0, "highest_filled_level_eV": -6.5, "dipole_D": 1.52, "starts_tried": 5}, {"distance_Å": 1.1, "screening": 0.00265, "electrons": "14 σ, 8 π", "spin": 0, "S²": 0.0, "highest_filled_level_eV": -7.1, "dipole_D": 1.74, "starts_tried": 5}, {"distance_Å": 1.2, "screening": -0.00202, "electrons": "14 σ, 8 π", "spin": 0, "S²": 0.0, "highest_filled_level_eV": -7.4, "dipole_D": 2.01, "starts_tried": 6}, {"distance_Å": 1.3, "screening": -0.00497, "electrons": "14 σ, 8 π", "spin": 0, "S²": 0.0, "highest_filled_level_eV": -7.58, "dipole_D": 2.3, "starts_tried": 6}]}, "convergence_with_the_basis": [{"distance_Å": 0.2, "r²SCAN_eV": {"double_zeta": 2678.1, "triple_zeta": 2663.9, "quadruple_zeta": 2663.5}, "triple_over_quadruple_in_%": 0.0}, {"distance_Å": 0.5, "r²SCAN_eV": {"double_zeta": 301.1, "triple_zeta": 297.9, "quadruple_zeta": 297.7}, "triple_over_quadruple_in_%": 0.1}, {"distance_Å": 0.9, "r²SCAN_eV": {"double_zeta": 36.47, "triple_zeta": 36.15, "quadruple_zeta": 36.12}, "triple_over_quadruple_in_%": 0.1}, {"distance_Å": 1.1, "r²SCAN_eV": {"double_zeta": 4.049, "triple_zeta": 3.886, "quadruple_zeta": 3.879}, "triple_over_quadruple_in_%": 0.2}], "against_VASP": {"about": "How close VASP's PAW files can come. These are other runs than those above: r²SCAN without spin and with Fermi smearing of 0.3 eV, for the pair and its atoms, so that both codes treat spin and occupations alike. The values are free energies. VASP had its PBE-made files, a cubic box of 11 Å and the stated cutoff. Its error is against PySCF with all electrons, and includes those of its frozen cores, its overlapping spheres, its cutoff and its box, and that of PySCF's basis. The box's reached 3.5% in tests with Cs, at 3 eV. VASP's error is given as a percentage only where the all-electron repulsion is over 3 eV. A null is a run that didn't converge or finish, as VASP's may not where its spheres overlap far.", "values": [{"distance_Å": 0.6, "all_electrons_eV": 175.9, "VASP_eV": {"O and Si at 400 eV": 149.0, "O_h_GW and Si_sv_GW at 900 eV": 219.9}, "error_in_%": {"O and Si at 400 eV": -15.3, "O_h_GW and Si_sv_GW at 900 eV": 25.0}}, {"distance_Å": 0.7, "all_electrons_eV": 112.1, "VASP_eV": {"O and Si at 400 eV": 91.68, "O_h_GW and Si_sv_GW at 900 eV": 127.2}, "error_in_%": {"O and Si at 400 eV": -18.2, "O_h_GW and Si_sv_GW at 900 eV": 13.5}}, {"distance_Å": 0.8, "all_electrons_eV": 67.32, "VASP_eV": {"O and Si at 400 eV": 51.91, "O_h_GW and Si_sv_GW at 900 eV": 71.07}, "error_in_%": {"O and Si at 400 eV": -22.9, "O_h_GW and Si_sv_GW at 900 eV": 5.6}}, {"distance_Å": 0.9, "all_electrons_eV": 34.26, "VASP_eV": {"O and Si at 400 eV": 26.16, "O_h_GW and Si_sv_GW at 900 eV": 35.6}, "error_in_%": {"O and Si at 400 eV": -23.6, "O_h_GW and Si_sv_GW at 900 eV": 3.9}}, {"distance_Å": 1.0, "all_electrons_eV": 13.86, "VASP_eV": {"O and Si at 400 eV": 10.25, "O_h_GW and Si_sv_GW at 900 eV": 14.37}, "error_in_%": {"O and Si at 400 eV": -26.1, "O_h_GW and Si_sv_GW at 900 eV": 3.7}}, {"distance_Å": 1.1, "all_electrons_eV": 2.004, "VASP_eV": {"O and Si at 400 eV": 0.652, "O_h_GW and Si_sv_GW at 900 eV": 2.215}}, {"distance_Å": 1.2, "all_electrons_eV": -4.602, "VASP_eV": {"O and Si at 400 eV": -4.971, "O_h_GW and Si_sv_GW at 900 eV": -4.495}}, {"distance_Å": 1.3, "all_electrons_eV": -8.043, "VASP_eV": {"O and Si at 400 eV": -8.066, "O_h_GW and Si_sv_GW at 900 eV": -7.981}}, {"distance_Å": 1.4, "all_electrons_eV": -9.598, "VASP_eV": {"O and Si at 400 eV": -9.539, "O_h_GW and Si_sv_GW at 900 eV": -9.561}}, {"distance_Å": 1.5, "all_electrons_eV": -10.04, "VASP_eV": {"O and Si at 400 eV": -9.986, "O_h_GW and Si_sv_GW at 900 eV": -10.02}}, {"distance_Å": 1.6, "all_electrons_eV": -9.85, "VASP_eV": {"O and Si at 400 eV": -9.811, "O_h_GW and Si_sv_GW at 900 eV": -9.841}}, {"distance_Å": 1.8, "all_electrons_eV": -8.587, "VASP_eV": {"O and Si at 400 eV": -8.569, "O_h_GW and Si_sv_GW at 900 eV": -8.586}}]}, "run_times": ["a free atom's levels in PySCF, in r²SCAN and then Hartree–Fock, to choose its frozen core, 2 runs (1 atoms): 2 s each on 16 vCPUs (AMD EPYC).", "all-electron runs of a free atom in PySCF: a search of its configurations in r²SCAN, and then LDA, PBE0, ωB97M-V, Hartree–Fock, MP2 and CCSD(T), 2 runs (1 atoms): 5 to 12 s each on 16 vCPUs (AMD EPYC).", "all-electron runs of the pair at each distance in PySCF: a search of its configurations in r²SCAN, and then LDA, PBE0, ωB97M-V, Hartree–Fock, MP2 and CCSD(T) (2 atoms): 471 s on 16 vCPUs (AMD EPYC).", "a search of the pair's configurations, in all-electron Hartree–Fock in PySCF (2 atoms): 22 s on 16 vCPUs (AMD EPYC).", "a wider search of the pair's configurations, in all-electron r²SCAN in PySCF (2 atoms): 92 s on 16 vCPUs (AMD EPYC).", "all-electron r²SCAN single points without spin in PySCF, of the pair and its atoms (2 atoms): 29 s on 16 vCPUs (AMD EPYC)."]}